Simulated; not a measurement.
{"formula": "BaPtAuAl5", "space_group": "Imm2", "property": "relaxed structure and formation energy", "method": {"name": "r²SCAN", "program": "our DFT code", "known_error": "On alloys and other crystals with few anions or none in our tests, it missed measured formation enthalpies by 0.05 eV per atom and volumes by 1.5% on average. Its competing phases and elements may have used one too. Put on one zero, their energies agreed within 0.13 meV per atom in nine of ten, but about one magnetic run in fifty ended in another state."}, "notes": ["A learned potential took the relaxation's first steps, and DFT finished it. No distortion of lower symmetry was looked for, except any that an order of spins or orbitals brings, so the crystal may be unstable against one.", "The values with spin–orbit coupling rest on a further run, with no atom moved. All the others leave it out. In our tests on six compounds, our DFT code and VASP differed by 0.01 eV per atom on average in the coupling's effect on the formation energy.", "The hull is built from a list of measured and predicted phases of these elements, in the same method. Most of those were relaxed by a learned potential and then loosely by DFT, which in a few left the potential's cell as it was.", "In our tests the cohesive energies of 22 transition metals missed by 0.4 eV per atom on average, and a compound carries its elements' errors in proportion.", "The states at the Fermi level are averaged over about 0.1 eV.", "A label such as Al1 counts that element's sites, in the structure's order.", "The formation energy is relative to bcc Ba, fcc Pt, fcc Au and fcc Al.", "Our list of phases has no other structure of this formula, so none was compared."], "values": {"formation_energy_eV_per_atom": -0.683, "energy_above_hull_meV_per_atom": 0, "cohesive_energy_eV_per_atom": 4.32, "band_gap_eV": 0.0, "states_at_fermi_level_per_eV_per_atom": 0.26, "unenhanced_sommerfeld_coefficient_mJ_per_K2_per_mol_of_atoms": 0.6, "density_g_per_cm3": 6.85, "volume_Å3_per_atom": 20.13, "magnetic_order": "none", "formation_energy_with_spin_orbit_eV_per_atom": -0.694, "band_gap_with_spin_orbit_eV": 0.0, "states_at_fermi_level_with_spin_orbit_per_eV_per_atom": 0.25, "dimensions_of_bonding": 3, "is_polar": true, "nearest_neighbours_Å": {"Pt–Al": 2.38, "Au–Al": 2.45, "Ba–Au": 3.44}, "neighbours": {"Ba": "2 Au at 3.44 Å, 14 Al at 3.49 to 3.83 Å and 2 Pt at 3.50 Å", "Pt": "7 Al (1 at 2.38, 2 at 2.55 and 4 at 2.62 Å) and 2 Ba at 3.50 Å", "Au": "7 Al (1 at 2.45, 2 at 2.58 and 4 at 2.68 Å) and 2 Ba at 3.44 Å", "Al1": "1 Pt at 2.38 Å, 1 Au at 2.45 Å (Pt–Al–Au 180°), 8 Al (4 at 2.99 and 4 at 3.02 Å) and 2 Ba at 3.68 Å", "Al2": "1 Au at 2.58 Å, 2 Pt at 2.62 Å, 6 Al at 2.69 to 3.24 Å and 3 Ba (2 at 3.55 and 1 at 3.79 Å)", "Al3": "1 Pt at 2.55 Å, 2 Au at 2.68 Å, 6 Al at 2.85 to 3.24 Å and 3 Ba (2 at 3.49 and 1 at 3.83 Å)"}, "lowest_mixture_of_other_formulas": [{"formula": "BaPt2Al5", "space_group": "Immm", "share_of_atoms": 0.444, "formation_energy_eV_per_atom": -0.866, "structure_is_from": "OQMD"}, {"formula": "BaAu2Al4", "space_group": "Pnma", "share_of_atoms": 0.292, "formation_energy_eV_per_atom": -0.553, "structure_is_from": "Alexandria"}, {"formula": "Ba2AuAl7", "space_group": "P4mm", "share_of_atoms": 0.139, "formation_energy_eV_per_atom": -0.391, "structure_is_by_analogy": true}, {"formula": "PtAu2Al6", "space_group": "C2/m", "share_of_atoms": 0.125, "formation_energy_eV_per_atom": -0.657, "structure_is_from": "Alexandria"}], "energy_above_that_mixture_meV_per_atom": 0}, "structure": {"cell": {"a": 4.229, "b": 7.369, "c": 10.335}, "sites": [["Ba", "2a", 0, 0, 0], ["Pt", "2b", 0, 0.5, 0.2303], ["Au", "2b", 0, 0.5, 0.7628], ["Al", "2b", 0, 0.5, 0], ["Al", "4d", 0, 0.1826, 0.6576], ["Al", "4d", 0, 0.1933, 0.3441]], "relaxed_in": "r²SCAN", "before_relaxation": {"source": "a calculated one from the Open Quantum Materials Database", "space_group": "Imm2", "cell": {"a": 4.248, "b": 7.39, "c": 10.369}, "sites": [["Ba", "2a", 0, 0, 0], ["Pt", "2b", 0, 0.5, 0.2312], ["Au", "2b", 0, 0.5, 0.7617], ["Al", "2b", 0, 0.5, 0], ["Al", "4d", 0, 0.1832, 0.655], ["Al", "4d", 0, 0.1945, 0.3476]]}}, "notes_on_the_results": {"notes": ["The relaxed crystal is itself among the listed phases, one from OQMD.", "No moments survive from a start with parallel spins."]}, "run_times": {"relaxation_and_ground_state": ["The learned potential PET-MAD, first guess at the structure, which DFT may not use (8 atoms): 10 s on 4 vCPUs (AMD EPYC).", "Our DFT code, r²SCAN single point, 4 runs (8 atoms): from 10 s (288 k-points, light settings) to 21 s (540 k-points) on 4 vCPUs (AMD EPYC), summing to 60 s.", "Our DFT code, r²SCAN relaxation, 2 runs (8 atoms): 11 s (288 k-points, 5 steps) and 12 s (540 k-points, 4 steps) on 16 vCPUs (AMD EPYC).", "Our DFT code, r²SCAN single point with band energies (8 atoms, 288 k-points, bands at 244 k-points): 16 s on 16 vCPUs (AMD EPYC).", "Our DFT code, r²SCAN single point with density of states (8 atoms, 135 k-points, 1,080-point k-mesh for the density of states): 14 s on 16 vCPUs (AMD EPYC).", "Our DFT code, r²SCAN+SOC single point with density of states (8 atoms, 135 k-points, 1,080-point k-mesh for the density of states): 31 s on 16 vCPUs (AMD EPYC).", "Together these used 27 vCPU-minutes."]}}